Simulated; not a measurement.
{"formula": "ZrTiSnO6", "space_group": "P4_2nm", "property": "piezoelectric response", "method": {"name": "r²SCAN, from the Berry phases and stresses of strained cells, the Born charges and the vibrations at Γ, at 0 K", "program": "dft", "known_error": "In our tests of r²SCAN on three crystals like wurtzite, d₃₃ was 2 to 20% from the measured one, and a soft crystal's coefficients, or those whose electrons' and atoms' parts largely cancel, can be much further off."}, "notes": ["The coefficients are the independent ones of one domain, in Voigt's notation, with x along a and y in the plane of a and b. e is for a held strain, and d for a free crystal. Both change sign in the inverted crystal.", "The values leave out spin–orbit coupling.", "The remaining notes are on the crystal's structure and ground state.", "The gap in r²SCAN is typically 20 to 30% too narrow, by our tests."], "caution": "Some of these results are doubtful; see the notes after them.", "structure": {"cell": {"a": 4.747, "c": 9.418}, "sites": [["Zr", "2a", 0, 0, 0], ["Ti", "2a", 0, 0, 0.3313], ["Sn", "2a", 0, 0, 0.6669], ["O", "4c", 0.1888, 0.1888, 0.4948], ["O", "4c", 0.1922, 0.1922, 0.1763], ["O", "4c", 0.2048, 0.2048, 0.8312]], "relaxed_in": "r²SCAN", "starting_structure": "a calculated one from the Alexandria database"}, "values": {"largest_longitudinal_e_C_per_m2": 0.43, "largest_longitudinal_d_pC_per_N": 1.2, "largest_shear_d_pC_per_N": 2.0, "size_of_hydrostatic_d_pC_per_N": 2.3, "largest_longitudinal_g_mV_m_per_N": 3.5, "largest_thickness_coupling_k2_percent": 0.1, "largest_shear_thickness_coupling_k2_percent": 0.1, "largest_clamped_film_e31f_C_per_m2": 0.48, "largest_harvesting_figure_GPa": 0.77, "e_C_per_m2": {"e15": -0.2, "e31": -0.56, "e33": -0.25}, "d_pC_per_N": {"d15": -2.0, "d31": -1.4, "d33": 0.4}, "elastic_constants_GPa": {"C11": 271, "C12": 184, "C13": 156, "C33": 450, "C44": 102, "C66": 211}}, "ground_state": {"method": "r²SCAN", "program": "dft", "energy_above_hull_meV_per_atom": 62, "magnetic_order": "none"}, "notes_on_the_results": {"notes": ["The longitudinal e is largest in size along any direction 48° from c, at −0.43 C/m². Of that, 0.00 comes from the electrons with the atoms held, and −0.43 from the atoms' shifts, to which the vibration at 474 cm⁻¹ (92% O, by kinetic energy) gives −0.22.", "A plate's most nearly longitudinal thickness vibration has a coupling k² of up to 0.1%, with the plate's normal along (x, y, z) = (0.80, 0.00, 0.61). Along it, the static permittivity with the cell held is 38.8, and the stiffness against stretching is 336 GPa. A shear thickness vibration's k² is up to 0.1%, with the normal along (x, y, z) = (0.54, 0.00, 0.84). Its motion is along (x, y, z) = (0.91, 0.00, −0.42), with an e of 0.21 C/m² in size and a stiffness at zero field of 96.5 GPa. The static permittivity along that normal is 35.6.", "In a film that its substrate holds in the plane, the transverse coefficient e₃₁,f, which is the charge on its faces for a stretch in the plane, is up to 0.48 C/m² in size, with the film's normal along (x, y, z) = (0.19, 0.19, 0.96). With that normal, e₃₁,f is −0.48 C/m² for a stretch along (x, y, z) = (0.71, −0.71, 0.00), against −0.35 for one across that. Of the −0.48, 0.00 comes from the electrons with the atoms held, and −0.48 from the atoms' shifts, to which the vibration at 313 cm⁻¹ (53% O and 35% Sn, by kinetic energy) gives −0.30. The harvesting figure e₃₁,f²/ε is up to 0.77 GPa, with the normal along (x, y, z) = (0.13, 0.13, 0.98), where e₃₁,f is 0.47 C/m² in size and the film's relative permittivity is 33.2.", "In size, the largest longitudinal d is 1.2 pC/N, along any direction 57° from c. The largest voltage coefficient g of a plate with electrodes on its faces, which is d over the free crystal's permittivity, both along its normal, is 3.5 mV m/N, along any direction 55° from c. The largest shear coefficient of any cut is 2.0 pC/N in size, with the field along any direction normal to c, and the shear in a plane that contains the field. The hydrostatic coefficient, which is the polarisation that an equal pressure on all sides gives, is 2.3 pC/N in size. For a field along the polar axis, in whichever sense gives the larger result, the least of the three principal strain coefficients is −0.4 pC/N. That is no further from zero than its error of 0.8 pC/N, so its sign isn't settled."]}, "run_times": {"this_property": ["r²SCAN DFPT Γ-point phonons, permittivity and Born charges with their ground state (18 atoms, 64 k-points, further k-points of its own for the field's response): 75 s on 16 vCPUs (Intel Xeon).", "r²SCAN single point with Berry-phase polarisation, 5 runs (18 atoms, 108 k-points): 21 to 39 s each on 4 vCPUs (Intel Xeon), summing to 2.5 min.", "Together these used 30 vCPU-minutes."]}}